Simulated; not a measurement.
{"formula": "CsPbF3", "space_group": "R3c", "property": "lattice thermal conductivity", "of": {"temperature_K": 300}, "method": {"name": "the phonons' Boltzmann equation with three-phonon, four-phonon and isotope scattering, and wave-like tunnelling between branches, on forces from r²SCAN", "program": "The DFT code, phono3py 4.13 and FourPhonon 1.3, with our own scripts for the force constants", "known_error": "In our tests near 300 K, some in PBEsol, crystals that were too anharmonic for this method or had imaginary modes came out at 0.3 to 4 times the measured value."}, "notes": ["Wavevectors q are in the reciprocal axes of the conventional cell.", "The vibrations are calculated without spin–orbit coupling, which can shift them with such heavy atoms.", "The remaining notes are on the crystal's structure and ground state.", "Without spin–orbit coupling, the gap in r²SCAN of a halide of Tl or Pb is typically about 10% too narrow.", "With spin–orbit coupling a gap in r²SCAN is usually too narrow, so it needn't be nearer the real one than the gap without."], "caution": "Some of these results are doubtful; see the notes after them.", "structure": {"cell": {"a": 6.911, "c": 16.019}, "sites": [["Cs", "6a", 0, 0, 0], ["Pb", "6a", 0, 0, 0.2495], ["F", "18b", 0.04, 0.4622, 0.008]], "relaxed_in": "r²SCAN", "starting_structure": "a measured one from the Crystallography Open Database"}, "values": {"conductivity_W_per_m_K": null}, "ground_state": {"method": "r²SCAN", "program": "dft", "energy_above_hull_meV_per_atom": 0, "magnetic_order": "none"}, "notes_on_the_results": {"notes": ["The conductivity isn't settled, since in displacements as large as thermal motion's at 300 K the cubic forces are 32.4% of the harmonic ones, and we trust force constants of the lattice at rest only up to 30%. The fitted force constants give no imaginary phonon.", "Its phonons' widths are on average 37.4% of their frequencies, counting none as over 100%, where we trust this perturbation theory only up to 8%. Without four-phonon scattering, whose calculated rates are unsure once they are so high, the mean width would be 24.4%. The solution itself came to 0.61 W/(m K), as a mean over directions. That and the figures below may be far off, and count as no values. In our tests, crystals that were too anharmonic mostly came out at 0.4 to 0.9 times their measured conductivities, but CuI at 4 times. The force constants were fitted to the forces in 142 randomly displaced supercells, with Born charges found by perturbation theory with r²SCAN.", "By direction, the solution came to 0.63 W/(m K) in the plane of a and b, and 0.56 along c.", "The heat capacity is 1.79 MJ/(m³ K). In displacements as large as classical thermal motion's, the cubic forces are 32% of the harmonic ones. The strongest bonds set that figure, which says little of a loosely held atom. Over all the modes, most of which carry little heat, the phonons' widths are on average 37.4% of their frequencies, and would be 24.4% without four-phonon scattering. Four-phonon collisions make 33% of the scattering of those that carry the heat.", "Half of the heat is carried by phonons below 151 cm⁻¹, and nine tenths below 267, in a spectrum that reaches 407. Half is carried by free paths of over 0.43 nm, in modes that hold 9.7% of the heat capacity. Half is carried by phonons that are faster than 2.4 km/s, and half by those that live longer than 0.11 ps. These medians follow whichever modes still carry the heat, so more scattering can raise them.", "By frequency, in steps of 50 cm⁻¹ from zero, the shares of the heat are 37, 10, 3, 6, 26 and 14%, with 4% above 300. By branch, counted from the lowest at each wavevector, the first 6 carry 6, 11, 13, 3, 2 and 2%, and the other 24 together 62%.", "These are the 8 modes with the largest shares of the heat on this mesh of 1,215 wavevectors, each with its number of equivalent wavevectors, its frequency, speed and lifetime, and their joint share: branch 3 at q = (1/9, 0, 0), ×6, 18 cm⁻¹, 2.8 km/s, 4.0 ps, 2.9%; branch 3 at q = (1/9, 0, 1/5), ×6, 20 cm⁻¹, 2.5 km/s, 3.9 ps, 1.8%; branch 3 at q = (0, 0, 1/5), ×2, 10 cm⁻¹, 2.4 km/s, 13 ps, 1.5%; branch 2 at q = (1/9, 0, 0), ×6, 8 cm⁻¹, 1.2 km/s, 8.2 ps, 1.1%; branch 3 at q = (0, 1/9, 1/5), ×6, 21 cm⁻¹, 2.7 km/s, 2.0 ps, 1.0%; branch 2 at q = (0, 1/9, 1/5), ×6, 9 cm⁻¹, 1.3 km/s, 8.1 ps, 0.9%; branch 2 at q = (1/9, 0, 1/5), ×6, 10 cm⁻¹, 1.4 km/s, 5.8 ps, 0.8%; branch 3 at q = (1/9, 0, 2/5), ×6, 26 cm⁻¹, 2.4 km/s, 2.0 ps, 0.6%. The modes nearest Γ also stand for the longer waves that the mesh misses, so their shares, and those of the lowest frequencies, depend on the mesh. The four-phonon rates are sampled at random, so the lifetime and share of a mode that is scattered mostly that way can be far off.", "It would be 18% higher without four-phonon scattering, the same with one isotope of each element, and the same by relaxation times, which treat every collision as resisting the flow. Tunnelling between modes gives 66% of it, or 0.40 W/(m K), which is left out of the shares of the heat above. In grains of 100 nm, whose walls scatter every phonon, it is 0.60 W/(m K), or 98% as much. That includes 0.40 W/(m K) of tunnelling, which was calculated again with the walls' scattering added to the modes' widths. Of the heat in those grains, tunnelling aside, half is carried below 173 cm⁻¹ and nine tenths below 267, and the lowest three branches carry 29%. With tunnelling, the conductivity within such a grain is 0.63 W/(m K) along a, 0.63 along b and 0.55 along c. Tunnelling isn't calculated again for the mean values without four-phonon scattering and with one isotope of each element, but is held at 0.40 W/(m K).", "By the fitted force constants, the lowest optical mode at Γ is 59 cm⁻¹, moving the atoms mostly perpendicular to c, with 68% of its kinetic energy on Cs and 30% on F; and the lowest mode of the waves that double the cell, at q = (1/2, 0, 1/2), is 12 cm⁻¹, moving the atoms mostly perpendicular to c, with 48% of its kinetic energy on Cs, 29% on F and 23% on Pb. Under 40 cm⁻¹ the fit can be off by tens of cm⁻¹, and can hide a weak instability. A mode can be low because its atoms are heavy, so these shares needn't show which atom is held most loosely.", "At 300 K its phonons are strongly damped. Heat then also shifts their frequencies, which is left out, and can change the value by a third or more.", "In its harmonic spectrum, by frozen waves, a mode at Γ or on the zone's boundary is too soft, beside the calculation's noise, to be sure of its frequency or that it's real."]}, "run_times": {"this_property": ["Drawing of randomly displaced supercells: 2 s on 4 vCPUs (AMD EPYC).", "r²SCAN single point, 136 runs: from 9 s (40 atoms, 2 k-points) to 26 s (50 atoms, 4 k-points) on 4 vCPUs (AMD EPYC), summing to 38 min.", "r²SCAN single point, 10 runs: from 7 s to 12 s (both of those: 40 atoms, 2×2×2 k-mesh) on 16 vCPUs (AMD EPYC), summing to 98 s.", "r²SCAN DFPT permittivity and Born charges with their ground state (10 atoms, 50 k-points, further k-points of its own for the field's response): 10 s on 16 vCPUs (AMD EPYC).", "phono3py and FourPhonon, phonon Boltzmann transport with three-phonon scattering and randomly sampled four-phonon processes, after a fit of force constants to given forces (10 atoms, 1,215 three-phonon q-points): 2.4 min on 16 vCPUs (Intel Xeon).", "Together these used 3.7 vCPU-hours."]}}